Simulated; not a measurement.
{"formula": "Ca2FeO3Cl", "space_group": "P4/nmm", "property": "lattice thermal conductivity", "of": {"temperature_K": 300}, "method": {"name": "harmonic phonons by finite displacements in r²SCAN+U", "program": "Our DFT code for the forces and phonopy 4.13 for the interpolation, with our own scripts for the force constants and sums", "known_error": "In our tests of r²SCAN, 11 of 136 crystals with a measured structure had an imaginary mode, and in 7 crystals whose lowest mode was at 20i to 73i cm⁻¹, VASP's lay within 9 cm⁻¹ of it."}, "notes": ["Its magnetic state has less symmetry than its space group, as has any distortion that comes with it, which can split modes, and where it makes two kinds of one named point, the softer is listed.", "The remaining notes are on the crystal's structure and ground state.", "In our tests on oxides, the gap in r²SCAN with a U missed measured ones by 0.5 eV on average, and was about as often too wide as too narrow.", "r²SCAN+U can choose the wrong magnetic order, or give one to a crystal that really has none."], "caution": "Some of these results are doubtful; see the notes after them.", "values": {"conductivity_W_per_m_K": null}, "structure": {"origin_choice": 2, "cell": {"a": 3.831, "c": 13.763}, "sites": [["Ca", "2c", 0.25, 0.25, 0.0934], ["Ca", "2c", 0.25, 0.25, 0.3376], ["Fe", "2c", 0.25, 0.25, 0.7945], ["O", "2c", 0.25, 0.25, 0.932], ["O", "4f", 0.75, 0.25, 0.2302], ["Cl", "2c", 0.25, 0.25, 0.5791]], "relaxed_in": "r²SCAN+U (U = 2.5 eV on Fe)", "starting_structure": "a measured one from the Crystallography Open Database"}, "ground_state": {"method": "r²SCAN+U", "program": "our DFT code", "energy_above_hull_meV_per_atom": 6, "magnetic_order": "antiferromagnetic"}, "notes_on_the_results": {"notes": ["No conductivity was calculated, since the Boltzmann equation needs every phonon to be real.", "There are imaginary modes at 2 of the 6 wavevectors that were calculated. The lowest calculated mode is 107i cm⁻¹ at M. It has 69% of its kinetic energy on O and 29% on Ca, and moves the atoms mostly perpendicular to c. O moves furthest. So the crystal would distort at 0 K, unless zero-point motion prevents it. Heat can make such a structure stable, which harmonic phonons can't show."]}, "run_times": {"this_property": ["Our DFT code, r²SCAN+U single point, 58 runs (spin-polarised): from 19 s (28 atoms, 60 k-points) to 55 s (56 atoms, 30 k-points) on 16 vCPUs (AMD EPYC), summing to 35 min.", "Our DFT code, PBEsol+U single point (28 atoms, 32 k-points, spin-polarised): 26 s on 4 vCPUs (AMD EPYC).", "Our DFT code, PBEsol+U single point (28 atoms, 100 k-points, spin-polarised): 13 s on 16 vCPUs (AMD EPYC).", "Our DFT code, PBEsol+U relaxation (28 atoms, 32 k-points, spin-polarised, 8 steps): 20 s on 16 vCPUs (AMD EPYC).", "Our DFT code, PBEsol+U single point with band energies, 2 runs (28 atoms, 100 k-points, spin-polarised): 18 s (bands at 8 k-points) and 27 s (bands at 39 k-points) on 16 vCPUs (AMD EPYC).", "Our DFT code, PBEsol+U DFPT permittivity and Born charges with their ground state (28 atoms, 36 k-points, further k-points of its own for the field's response, spin-polarised): 51 s on 16 vCPUs (AMD EPYC).", "phonopy, phonon spectrum and thermal properties from given force constants (14 atoms): 4 s on 4 vCPUs (AMD EPYC).", "phonopy, phonon density of states from given force constants (14 atoms): 2 s on 4 vCPUs (AMD EPYC).", "Together these used 10 vCPU-hours."]}}